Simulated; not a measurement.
{"property": "capture of carriers at a defect's level", "host": "4H-SiC", "formula": "SiC", "space_group": "P6_3mc", "defect": "Al on a site of Si next to O on a site of C", "symbol": "Al_Si–O_C", "level": "(0/-1)", "lies_on": "the hexagonal site of C and the quasi-cubic site of Si", "series": ["Capture at the levels of Al_Si–O_C in 4H-SiC", "Capture at the (0/-1) level of Al_Si in 4H-SiC, alone and with a neighbouring defect", "Capture at the (0/-1) level of O_C in 4H-SiC, alone and with a neighbouring defect"], "method": "Every value is calculated by DFT, and not measured, in our plane-wave PAW DFT code. Each is under its method's name: the screened hybrid HSE06; DD-r²SCAN, which is r²SCAN with a share of 1/ε∞ = 0.151 of unscreened exact exchange; the middle-range hybrid HISS; or plain r²SCAN, whose gap is too narrow. The cell has 160 sites, on r²SCAN's lattice, with a shifted 2×2×2 k-mesh and smooth cutoffs centred on 510 eV (HSE06 and HISS) and 540 eV (DD-r²SCAN and r²SCAN). Each charge's start came from a search of many sites, shapes and spins in r²SCAN and HSE06, on an earlier build. HSE06 relaxed those starts. To find two states that a downhill path joins, one charge's structure is then given the other charge and relaxed. Each method relaxed both states at those spins, and followed each along the line through the minima, with closed shells kept unpolarised. Lower electronic states were searched for at both minima's structures, and not at the other points. The points take a looser SCF tolerance than the default, which moved a test's energy by under 0.2 meV. Where the carrier leaves its orbital on the defect, the difference of the two curves is extended as a straight line. Levels have Kumagai and Oba's correction (Phys. Rev. B 89, 195205), and count from that method's own band edges. The ions beyond the cell are added, as a second vibration that a point charge displaces, to the relaxation energies, Huang–Rhys factors, light, barriers and cross-sections. Cross-sections follow Alkauskas, Yan and Van de Walle (Phys. Rev. B 90, 075202), on each method's anharmonic curves. All take HSE06's electron–phonon coupling with the bands within 26 meV of the edge, uncorrected for the cell's charge, and a point charge's Sommerfeld factor at HSE06's harmonic mean mass. That analysis is by our own code. There is no spin–orbit coupling, dispersion term, vibrational entropy or narrowing of the gap by vibrations.", "lab_check": {"result": "This kind missed most of the marks that were set before it was compared with measurements. Only its levels passed. The figures are HSE06's, mostly for Si, Ge and GaN, and no gate oxide or silicon nitride was checked.", "levels": "Passed in HSE06 and DD-r²SCAN, and missed in the other two. 55 of 57 were found, and missed by 0.13 eV on average (10% of the gap), and by up to 0.67. DD-r²SCAN's missed by 0.13, HISS's by 0.18 and r²SCAN's by 0.28. Differences within a host missed by 0.14 eV, which is 90% of their mean size, though those over 0.2 eV had the right sign in 93% of pairs. The only three in oxides (Ga₂O₃ and ZnO) were all about 0.4 eV too shallow (34 to 71% of their depth). HSE06's gaps of GaN and AlN are 8% too narrow, and the other hybrids' 5 to 16% too wide. Oxides' gaps may be further off.", "relaxation_energies": "Missed. 20 were too large by 0.17 eV on average (53% of the measured mean), as an offset and not a factor, and the other hybrids' were larger still. In GaN about 0.07 eV of that comes from how the measured ones are defined. Changes within a host were good to 28%, and those over 0.1 eV had the right sign in 96% of pairs. Ten phonon energies were 37% too low, largely as they leave out the ions beyond the cell.", "light": "Missed. All 16 energies were too low, by 0.45 eV on average (17%; DD-r²SCAN's missed by 12% and HISS's by 11%) and by up to 1.3 in ZnO, though changes over 0.2 eV within a host all had the right sign. Ten widths in GaN were within 11% on average, but their order was unreliable.", "cross_sections": "Missed badly. 30 of 44 got a value. The 16 that release under three times their relaxation energy were off by a median factor of 10, and by up to 10⁵. The other 14 were off by a median factor of about 6,000, and by up to 10¹⁰ or more, nearly all too low, as were all 7 at attractive centres.", "barriers": "Missed. The cross-sections' own had a value for only 11, which missed by 0.02 eV on average, or as much as their size. Of the 16 classical barriers on the curves, 8 were under 0.1 eV, and the rest were 0.12 to 2.3 eV. So a high barrier or a small cross-section here doesn't show that the real capture is slow."}, "known_error": "A random sample, of 69 levels of 25 defects, was repeated in HSE06 in a cell about twice as large, at one k-point. In gaps over 2 eV the levels moved by 0.3% of the gap on average, the relaxation energies by 1.5% of their mean and the barriers by 5% of theirs. In narrower gaps those were 1.3%, 7% and 27%, the last mostly in a few cases. Cross-sections typically moved under twofold, but at worst by over 10⁵ (in Ge). By the later, fuller set of those repeats, about one in nine distances between the minima, and one in seven Huang–Rhys factors, moved by 10% or more. Searching 26 crossings in all coordinates changed their barriers by about 20% of their mean, and lowered 5 by over 0.1 eV. In a small cell, VASP's HSE06 repeated 172 sums of the two relaxation energies to 0.3% of their mean in the wider gaps, and to 0.5% in the narrower. In one more it ended in another electronic state, and was 55% higher. A barrier that rests on an extended curve is rough. Searching 61 defects again, with three times the random moves, found a lower state at 7 of their 183 stable charges (4%).", "definitions": "Q is the mass-weighted distance along the straight line from the higher charge's minimum (x = 0) to the lower's (x = 1). A charge's relaxation energy is its energy at the other's structure above its own minimum. Its phonon energy is from the cell's curvature along Q about that minimum, and its Huang–Rhys factor counts the phonons in its relaxation. A barrier on the curves is the least classical energy at which the two states meet, with the carrier at its band's edge. Tunnelling or a crossing off the line can make a real activation energy far lower, and a repulsive centre's field adds to it. Marcus's is (released − λ)²/4λ, for the mean relaxation energy λ, where the two are within twofold. A capture is inverted if it releases more than the final charge's relaxation energy. Light's energies are vertical ones, between the level and that band's edge. They're given where they lie in the gap and both charges keep the carrier on the defect, and don't show that it glows. A width is at half height, for a Gaussian. It takes one vibration along the line for all those in the cell, and so is narrower than they would give wherever soft and stiff ones both take part. A cross-section is for direct capture by many phonons alone, into one final structure, and is the coefficient over √(3kT/m), with the density-of-states mass. It leaves out capture through excited or hydrogen-like states, other vibrations, Auger capture and light, so a real one can be far larger. The carrier is taken to be in its band, though many oxides trap holes by themselves. A host's atom between the sites, with an empty site beside it, has sometimes just swung aside by about 1 Å, with its bonds whole. A small v is a vacancy.", "band_gap_eV": {"HSE06": 3.14, "DD-r²SCAN": 3.5, "HISS": 3.68, "r²SCAN": 2.61}, "level_above_valence_band_eV": {"HSE06": 2.9, "DD-r²SCAN": 3.13, "HISS": 3.33, "r²SCAN": 2.57}, "distance_between_the_minima_u½Å": {"HSE06": 1.95, "DD-r²SCAN": 1.9, "HISS": 1.9, "r²SCAN": 1.93}, "longest_move_of_an_atom_Å": {"HSE06": 0.31, "DD-r²SCAN": 0.28, "HISS": 0.28, "r²SCAN": 0.3}, "part_of_each_relaxation_energy_from_ions_beyond_the_cell_eV": 0.09, "states": [{"charge": 0, "net_spin_μB": 1, "structure_in_HSE06": "One Al lies on a 4-fold site of Si, with 1 O at 1.94 Å and 3 C at 1.95 to 1.97 Å. One O lies 0.46 Å from a 4-fold site of C, with 2 Si at 1.77 to 1.78 Å and 1 Al at 1.94 Å. Those two atoms are 1.94 Å apart.", "relaxation_energy_eV": {"HSE06": 0.78, "DD-r²SCAN": 0.81, "HISS": 0.88, "r²SCAN": 0.73}, "phonon_energy_meV": {"HSE06": 33, "DD-r²SCAN": 36, "HISS": 38, "r²SCAN": 32}, "Huang_Rhys_factor": {"HSE06": 22.0, "DD-r²SCAN": 21.0, "HISS": 21.0, "r²SCAN": 21.0}}, {"charge": -1, "net_spin_μB": 0, "structure_in_HSE06": "One Al lies on a 4-fold site of Si, with 1 O at 1.92 Å and 3 C at 1.98 to 2.03 Å. Those two atoms are 1.92 Å apart.", "relaxation_energy_eV": {"HSE06": 0.44, "DD-r²SCAN": 0.47, "HISS": 0.52, "r²SCAN": 0.37}, "phonon_energy_meV": {"HSE06": 37, "DD-r²SCAN": 38, "HISS": 40, "r²SCAN": 34}, "Huang_Rhys_factor": {"HSE06": 10.0, "DD-r²SCAN": 11.0, "HISS": 12.0, "r²SCAN": 8.8}}], "electron_capture": {"reaction": "Al_Si–O_C(0) + e⁻ → Al_Si–O_C(-1)", "centre": "neutral", "energy_released_eV": {"HSE06": 0.24, "DD-r²SCAN": 0.38, "HISS": 0.36, "r²SCAN": 0.04}, "barrier_on_the_curves_eV": {"HSE06": 0.04, "DD-r²SCAN": 0.01, "HISS": 0.02}, "Marcus's_barrier_eV": {"HSE06": 0.06, "DD-r²SCAN": 0.03, "HISS": 0.04, "r²SCAN": 0.12}, "absorbed_light_that_frees_the_carrier_eV": {"HSE06": 1.02, "DD-r²SCAN": 1.19, "HISS": 1.23, "r²SCAN": 0.77}, "direct_multiphonon_cross_section_at_300_K_cm²": {"HSE06": 2.6e-15, "DD-r²SCAN": 9.2e-15, "HISS": 4.2e-15, "r²SCAN": 9e-17}, "its_range_among_the_hybrids_in_decades": 0.5, "in_HSE06": {"coupling_eV_per_u½Å": 0.036, "coupling_taken_at": "Al_Si–O_C(-1)", "Sommerfeld_factor_at_300_K": 1.0, "coefficient_at_300_K_cm³_per_s": 5.2e-08, "cross_section_cm²": {"150 K": 3.3e-15, "450 K": 2.3e-15}, "its_activation_energy_near_300_K_eV": -0.01}}, "hole_capture": {"reaction": "Al_Si–O_C(-1) + h⁺ → Al_Si–O_C(0)", "centre": "attractive", "energy_released_eV": {"HSE06": 2.9, "DD-r²SCAN": 3.13, "HISS": 3.33, "r²SCAN": 2.57}, "barrier_rests_on_an_extended_curve_in": "HSE06, DD-r²SCAN, HISS and r²SCAN", "Marcus's_barrier_eV": {"HSE06": 2.15, "DD-r²SCAN": 2.41, "HISS": 2.45, "r²SCAN": 1.87}, "emitted_light_eV": {"HSE06": 2.12, "DD-r²SCAN": 2.31, "HISS": 2.45, "r²SCAN": 1.84}, "its_width_at_0_K_eV": {"HSE06": 0.5, "DD-r²SCAN": 0.51, "HISS": 0.54, "r²SCAN": 0.49}, "doubts_on_the_cross_section": "In HSE06 the capture releases over three times its relaxation energy, where one vibration gives far too little, and other routes usually take over. An attractive centre often captures much faster through its hydrogen-like states.", "direct_multiphonon_cross_section_at_300_K_cm²": {"HSE06": 3.8e-24, "DD-r²SCAN": "under 1e-24", "HISS": "under 1e-24", "r²SCAN": 5.6e-22}, "in_HSE06": {"coupling_eV_per_u½Å": 0.019, "coupling_taken_at": "Al_Si–O_C(0)", "Sommerfeld_factor_at_300_K": 13.0, "coefficient_at_300_K_cm³_per_s": 3.5e-17, "cross_section_cm²": {"150 K": "under 1e-24", "450 K": 4.5e-23}, "its_activation_energy_near_300_K_eV": 0.13}}, "agreement_between_methods": {"the_level_lies": {"in the gap's upper half": "HSE06, DD-r²SCAN, HISS and r²SCAN"}, "the_lower_barrier_on_the_curves_is": {"the electron's": "HSE06, DD-r²SCAN, HISS and r²SCAN"}, "the_electron's_capture_is": {"not inverted": "HSE06, DD-r²SCAN, HISS and r²SCAN"}, "the_hole's_capture_is": {"inverted": "HSE06, DD-r²SCAN, HISS and r²SCAN"}, "range_of_λ_among_the_hybrids_as_percent_of_its_mean": 14}, "atoms_in_HSE06": {"orbital_that_takes_the_carrier": "By Löwdin's projections at x = 0.5 and one k-point, which can make like atoms differ, it has 48% on Si3 (mostly p), 7% on O1 (mostly p) and 6% on Al1 (mostly p), and 8% on the half of the atoms that is furthest from the defect.", "bonds_and_near_distances_that_change_most_Å_from_0_to_-1": ["C4–Si3 1.863 → 1.952", "C1–Al1 1.954 → 2.026", "Si1–O1 1.766 → 1.704", "C5–Si3 1.855 → 1.907", "C6–Si3 1.852 → 1.889", "Si4–C6 1.868 → 1.831"], "columns": "atom | place at x = 0, in Å from the defect's middle | move to x = 1, in Å | moments at x = 0 and 1, in μB | Bader charges likewise", "nearest_atoms": ["Al1 | 0.18 0.86 0.42 | 0.06 -0.12 0.00 | 0.03 0.00 | 2.40 2.38", "O1 | -0.18 -0.86 -0.42 | -0.25 0.09 -0.16 | 0.09 0.00 | -1.76 -1.79", "Si1 | 0.13 -0.93 -2.15 | -0.03 0.01 -0.04 | 0.02 0.00 | 2.94 2.95", "Si2 | -1.42 -1.83 0.40 | -0.01 0.01 -0.02 | 0.02 0.00 | 2.94 2.92", "C1 | -1.43 1.77 -0.22 | 0.03 -0.01 0.02 | 0.00 0.00 | -2.91 -2.88", "C2 | 1.81 1.73 -0.23 | 0.01 0.00 -0.01 | 0.00 0.00 | -2.91 -2.92", "C3 | 0.21 0.81 2.38 | 0.00 0.00 0.01 | 0.01 0.00 | -2.91 -2.92", "Si3 | 1.96 -1.92 0.55 | -0.14 0.16 -0.01 | 0.38 0.00 | 2.30 1.70", "C4 | 1.76 -3.62 -0.18 | 0.00 0.04 0.02 | 0.03 0.00 | -2.88 -2.84", "C5 | 3.35 -0.93 -0.18 | 0.03 -0.01 0.01 | 0.04 0.00 | -2.88 -2.88", "C6 | 1.78 -1.84 2.40 | 0.03 -0.01 0.04 | 0.04 0.00 | -2.90 -2.91", "Si4 | 3.31 -2.73 2.99 | 0.01 0.00 0.01 | 0.04 0.00 | 2.86 2.87"]}, "curves_in_HSE06": {"columns": "x | Q in u½Å | the cell's energy in eV above its own minimum, of Al_Si–O_C(0) | of Al_Si–O_C(-1). Brackets mark a point that the curve leaves out, as one charge's electrons are changing their state there or before it, and a dash one that wasn't obtained.", "points": ["-2.14 | -4.17 | 2.606 | –", "-1.69 | -3.31 | 1.457 | –", "-1.25 | -2.45 | 0.691 | (1.247)", "-0.49 | -0.96 | 0.097 | (0.591)", "0.00 | 0.00 | 0.000 | 0.349", "0.25 | 0.49 | 0.035 | 0.230", "0.50 | 0.98 | 0.153 | 0.119", "0.75 | 1.46 | 0.369 | 0.034", "1.00 | 1.95 | 0.692 | 0.000", "1.52 | 2.97 | 1.728 | 0.201", "1.88 | 3.68 | 2.699 | 0.628", "2.28 | 4.44 | (3.894) | 1.421", "2.67 | 5.21 | – | 2.621"]}, "host_crystal": {"primitive_cell_Å": ["3.0779 0.0000 0.0000", "-1.5390 2.6655 0.0000", "0.0000 0.0000 10.0772"], "supercell_matrix": [[0, 4, 0], [2, -1, -1], [-5, -2, 0]], "nearest_image_Å": 12.3, "means_over_directions_in_r²SCAN": {"optical_permittivity": 6.64, "static_permittivity": 10.0, "mean_longitudinal_optical_phonon_meV": 121}, "masses_of_one_band_and_valley_in_HSE06": {"electron": {"density_of_states": 0.35, "harmonic_mean": 0.34}, "hole": {"density_of_states": 1.6, "harmonic_mean": 0.68}}}, "run_times": ["HSE06 relaxation and search for lower electronic states in our DFT code, 3 runs (160 atoms): 29 to 36 s each on one H100.", "HSE06 in our DFT code: both charges' relaxations, the points of both curves, and the searches for lower electronic states (160 atoms): 212 s on one H100.", "HSE06 relaxation of the perfect supercell, and band edges in the primitive cell, in our DFT code (160 atoms): 17 s on one H200.", "HSE06 electron–phonon couplings with the band edges in our DFT code (160 atoms): 148 s on one H100.", "DD-r²SCAN in our DFT code: both charges' relaxations, the points of both curves, and the searches for lower electronic states (160 atoms): 285 s on one H100.", "DD-r²SCAN relaxation of the perfect supercell, and band edges in the primitive cell, in our DFT code (160 atoms): 22 s on one H200.", "HISS in our DFT code: both charges' relaxations, the points of both curves, and the searches for lower electronic states (160 atoms): 258 s on one H100.", "HISS relaxation of the perfect supercell, and band edges in the primitive cell, in our DFT code (160 atoms): 24 s on one H200.", "r²SCAN in our DFT code: both charges' relaxations, the points of both curves, and the searches for lower electronic states (160 atoms): 1,360 s on 32 vCPUs (AMD EPYC 9755).", "r²SCAN relaxation of the perfect supercell, and band edges in the primitive cell, in our DFT code (160 atoms): 27 s on 32 vCPUs (AMD EPYC)."]}